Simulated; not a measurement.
{"formula": "Pd(SO4)2", "space_group": "C2/m", "property": "Seebeck coefficient against doping and temperature", "of": {"carriers": "electrons"}, "method": {"name": "Boltzmann equation at a constant relaxation time, on HSE06's bands with spin–orbit coupling, as our own script fitted them to its levels and r²SCAN's", "program": "The DFT code and BoltzTraP2 26.3.1", "known_error": "In our only tests with gaps over 1 eV in r²SCAN, on three oxides and TiCoSb, whose gaps reach 2.2 eV, it fell short of all 14 measured coefficients, typically by a third."}, "notes": ["BoltzTraP2 interpolated the bands from 223 k-points that symmetry leaves distinct, and misses further points near the edges by about 1 meV.", "Each mass is that of one parabolic band with as many electrons and the same conductivity or Seebeck coefficient.", "The values without an axis are for grains of all orientations side by side. In so low a symmetry the axes are the conductivity's principal ones, which are found anew at each doping and temperature.", "While one sign of carrier conducts, the coefficient depends on how the relaxation time changes with energy, and not on its length. The second set of values has scattering in proportion to the density of states, which in doped crystals missed measurements by more, nearly always falling short, and sometimes had the wrong sign.", "Doping only moves the Fermi level in the static crystal's bands, which is crude at 10²¹ per cm³. Phonon drag and polarons are left out, and whether the crystal can be so doped or so heated isn't calculated.", "The remaining notes are on the crystal's structure and ground state.", "In our tests on compounds of Rh, Ir, Pd, Pt or Au with oxygen or a halogen, the gap in r²SCAN+rVV10 was typically 30 to 50% narrower than HSE06's, which may itself be too wide."], "caution": "Some of these results are doubtful; see the notes after them.", "values": {"net_doping_per_cm3": [1e+18, 1e+19, 1e+20, 1e+21], "seebeck_coefficient_microvolt_per_K": {"300 K": [-640, -443, -251, -97], "600 K": [-738, -539, -343, -158], "900 K": [-784, -585, -388, -194]}, "seebeck_coefficient_with_scattering_by_density_of_states_microvolt_per_K": {"300 K": [-569, -371, -181, -30], "600 K": [-668, -470, -274, -96], "900 K": [-726, -528, -330, -141]}, "seebeck_coefficient_by_axis_microvolt_per_K": {"best conducting": {"300 K": [-655, -457, -266, -116], "600 K": [-757, -559, -362, -175], "900 K": [-797, -599, -401, -205]}, "second": {"300 K": [-621, -423, -229, -60], "600 K": [-701, -503, -305, -116], "900 K": [-752, -554, -356, -164]}, "third": {"300 K": [-628, -430, -237, -71], "600 K": [-708, -510, -313, -123], "900 K": [-758, -559, -361, -168]}}, "conductivity_over_relaxation_time_1e18_per_ohm_m_s": {"300 K": [0.0086, 0.086, 0.83, 6.2], "600 K": [0.0057, 0.057, 0.56, 4.7], "900 K": [0.004, 0.04, 0.4, 3.5]}, "conductivity_over_relaxation_time_by_axis_1e18_per_ohm_m_s": {"best conducting": {"300 K": [0.014, 0.14, 1.4, 12], "600 K": [0.011, 0.11, 1.1, 9.7], "900 K": [0.0083, 0.083, 0.83, 7.6]}, "second": {"300 K": [0.0084, 0.084, 0.79, 4.7], "600 K": [0.0044, 0.044, 0.42, 3.0], "900 K": [0.0026, 0.026, 0.25, 2.0]}, "third": {"300 K": [0.0032, 0.032, 0.3, 2.0], "600 K": [0.0018, 0.018, 0.17, 1.3], "900 K": [0.0011, 0.011, 0.11, 0.86]}}, "fermi_level_above_the_conduction_band_bottom_eV": {"300 K": [-0.13, -0.07, 0.0, 0.09], "600 K": [-0.33, -0.21, -0.09, 0.05], "900 K": [-0.55, -0.38, -0.19, 0.0]}, "conductivity_mass_in_electron_masses": {"300 K": [3.3, 3.3, 3.4, 4.5], "600 K": [4.9, 4.9, 5.0, 6.0], "900 K": [7.0, 7.0, 7.1, 8.1]}, "seebeck_mass_in_electron_masses": {"300 K": [3.1, 3.1, 3.2, 3.5], "600 K": [3.3, 3.3, 3.3, 3.3], "900 K": [3.2, 3.2, 3.1, 3.0]}, "highest_power_factor_over_relaxation_time_1e10_W_per_m_K2_s": {"300 K": 6.7, "600 K": 12, "900 K": 13}, "doping_at_that_power_factor_per_cm3": {"300 K": 4e+20, "600 K": 8e+20, "900 K": 1e+21}, "seebeck_coefficient_at_that_power_factor_microvolt_per_K": {"300 K": -148, "600 K": -178, "900 K": -194}, "gap_of_these_bands_eV": 2.83}, "structure": {"cell": {"a": 9.518, "b": 6.59, "c": 4.55, "beta": 100.8}, "sites": [["Pd", "2a", 0, 0, 0], ["S", "4i", 0.1966, 0, 0.6576], ["O", "4i", 0.1748, 0, 0.321], ["O", "4i", 0.3467, 0, 0.7636], ["O", "8j", 0.115, 0.1754, 0.7654]], "relaxed_in": "r²SCAN+rVV10", "starting_structure": "a calculated one from the Alexandria database"}, "ground_state": {"method": "r²SCAN+rVV10", "program": "dft", "energy_above_hull_meV_per_atom": 0, "magnetic_order": "none"}, "notes_on_the_results": {"notes": ["The bands are r²SCAN's, corrected by a fit to HSE06's own levels at 75 k-points. Near the edges the fit misses a point that is left out of it by about 19 meV, on average.", "The bands have a gap of 2.83 eV, against a gap of 1.59 eV in r²SCAN with spin–orbit coupling.", "Within 0.3 eV of their bottom, the conduction bands have minima at the zone-boundary point k = (1, 0, −0.5) (one valley). Here k is in the reciprocal axes of the conventional cell. Near the valence band's top the fit misses one of HSE06's own levels by 97 meV. Valleys with a barrier of under 15 meV between them count as one.", "The highest power factor is sought among the dopings of 10¹⁷ to 10²¹ per cm³ that give the coefficient the carriers' own sign, and leave the Fermi level within 0.5 eV of the gap. At 900 K it is still rising at one of those limits.", "The remaining notes are on the crystal's structure and ground state.", "Learned potentials relaxed some other structures of this formula and put them higher, and DFT didn't calculate them, so one may still be lower."]}, "run_times": {"this_property": ["r²SCAN single point, 2 runs (11 atoms): 9 s (64 k-points) and 20 s (288 k-points) on 4 vCPUs (AMD EPYC).", "r²SCAN single point with band energies (11 atoms, 64 k-points, bands at 137 k-points): 9 s on 16 vCPUs (AMD EPYC).", "r²SCAN single point with band energies (11 atoms, 64 k-points, bands at 21 k-points): 12 s on 4 vCPUs (AMD EPYC).", "r²SCAN+SOC single point with band energies, 4 runs (11 atoms, 64 k-points): from 10 s (bands at 89 k-points) to 22 s (bands at 113 k-points) on 16 vCPUs, summing to 64 s.", "Gaussian-process model of a hybrid's correction to the bands, 4 runs: 1 to 2 s each on 4 vCPUs (AMD EPYC), summing to 7 s.", "HSE06+SOC single point with band energies, 3 runs (11 atoms, 36 k-points, light settings): from 29 s (bands at 19 k-points) to 36 s (bands at 23 k-points) on 16 vCPUs (AMD EPYC), summing to 98 s.", "BoltzTraP2, band interpolation and Boltzmann transport (11 atoms, 8 bands, 223 irreducible k-points): 8 s on 4 vCPUs (AMD EPYC).", "BoltzTraP2, band interpolation and search for valleys (11 atoms, 8 bands, 223 irreducible k-points): 3 s on 4 vCPUs (AMD EPYC).", "Together these used 50 vCPU-minutes."]}}